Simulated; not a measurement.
{"formula": "Hf2Zn2Ga", "space_group": "Cmmm", "property": "optical response and colour of a metal", "method": {"name": "r²SCAN", "program": "dft", "known_error": "In our tests on 21 metals, its reflectance near 633 nm missed the measured one by 4 percentage points in the median, but by 19 to 28 in copper, TiN and AuAl₂, and in an earlier test by 38 in VN."}, "notes": ["The spectrum is that of independent particles, without local fields or spin–orbit coupling. The free electrons' damping isn't calculated, but taken as 0.1 eV. The transitions between bands are smeared by 0.1 eV, and their lifetimes, which would smooth peaks and dips, are left out.", "A reflectance is a flat surface's at normal incidence, and the colour is that of its mirror reflection in daylight. They and ε are means over polarisations. The film is free-standing and has that mean ε, and the sunlight is AM1.5G. The sphere is far smaller than the wavelength, and a value for a range is a mean over photon energy.", "The lowest plasmon is taken as the first energy at which ε₁ rises through zero with an ε₂ under 2, or under 5 if that zero is sharp. The strongest peak of energy loss can lie far higher. Over 8 eV ε₁ often grazes zero, so the plasmon can be many eV wide, and another zero could have counted. Its energy hasn't been tested against measurement."], "structure": {"cell": {"a": 4.191, "b": 13.109, "c": 3.099}, "sites": [["Hf", "4i", 0, 0.1165, 0], ["Zn", "4j", 0, 0.2999, 0.5], ["Ga", "2c", 0.5, 0, 0.5]], "relaxed_in": "r²SCAN", "starting_structure": "a calculated one from the Alexandria database"}, "values": {"unscreened_plasma_energy_of_free_electrons_eV": 3.62, "least_unscreened_plasma_energy_over_polarisations_eV": 3.26, "polarisation_of_plasmon_and_onset": "along c", "lowest_plasmon_eV": 16.33, "interband_onset_eV": null, "reflectance_percent": {"450 nm": 48, "550 nm": 50, "633 nm": 52, "650 nm": 52}, "permittivity_at_633_nm": {"ε1": 2.4, "ε2": 20}, "interband_ε2": {"0.5 eV": 44, "0.75 eV": 37, "1 eV": 40, "1.25 eV": 32, "1.5 eV": 23, "2 eV": 20, "3 eV": 16, "5 eV": 11}, "colour_CIELAB": {"L*": 76, "a*": 2, "b*": 2, "C*": 3}, "sunlight_absorbed_by_an_opaque_piece_percent": 45, "daylight_through_a_10_nm_film_percent": 25, "width_of_hyperbolic_range_eV": 0.0, "absorption_of_a_small_sphere_in_water_um2_per_um3": {"400 to 700 nm": 13, "700 to 1350 nm": 5.3}, "mean_interband_ε2_from_800_to_2500_nm": 35}, "ground_state": {"method": "r²SCAN", "program": "dft", "energy_above_hull_meV_per_atom": 71, "magnetic_order": "none"}, "notes_on_the_results": {"notes": ["The free electrons' plasma energy is 3.62 eV (3.3 along a, 3.3 along b and 4.2 along c). The plasmon is given for light polarised along c, where the crystal conducts best. That polarisation's ε₁ first rises through zero at 0.83 eV, but with an ε₂ of 33 that is too damped to count as a plasmon. The lowest zero that is sharp, or has little loss, is the plasmon at 16.33 eV.", "For light polarised along c, the ε₂ of the transitions between bands is already over 1 at 0.3 eV, the lowest energy that is looked at, so no onset is given. A clear window, in which it stays under 1 just above the plasmon, is looked for only where the plasmon lies under 5 eV.", "At 633 nm, depending on the polarisation, it reflects 48% along a, 55% along b and 53% along c, a contrast of 7 points.", "The absorption of a small sphere of it in water has no strong, clear peak between 0.5 and 5 eV, but rises to 49 μm² per μm³ by 5 eV. The sphere's plasmon needs ε₁ near −3.5 and a small ε₂.", "From 3.36 eV to 4.23 eV, ε₁ is negative for one polarisation and positive for another, and that is the widest of several such stretches. But to count as hyperbolic it has to be larger in size than ε₂ in both, and no such range is 0.05 eV wide. Within that stretch it comes nearest at 3.66 eV, where ε is 0.32 + 13i along a, 2.6 + 14i along b and −2.6 + 14i along c."]}, "run_times": {"this_property": ["r²SCAN single point with independent-particle optics (5 atoms, 672 k-points, 336-point k-mesh for the optics, 81 bands, k·p interpolation between the k-points): 49 s on 4 vCPUs (AMD EPYC)."]}}